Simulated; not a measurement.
{"series": "On CuCl₂(001), one Cu atom takes one C₂H₅ after another", "what_changes": "their number", "about": "These values are gathered from the members' own records, and the series may have further members that aren't given here. A pair of members is compared in the methods that have both. The methods disagree on it if two put it in opposite orders, each by more than any stated margin, and it's otherwise too close to tell if one is within that margin. Signs are counted likewise. A percentage is null where the mean size is within the margin. Agreement between methods doesn't show that they're right.", "quantities": [{"quantity": "the energy to take up the last ligand from its acid, in eV", "methods_and_checks": ["A model of a step in thermal atomic layer etching. Materials and reagents are varied systematically, so this pair needn't be a known or workable etch. Each value is the energy of its equation's right side less the left, so a large positive one is a very unfavourable step. What isn't in square brackets is a gas. Each gas is the one written molecule, though some would condense or form dimers, as those of Al and Ga do strongly. Plane-wave PAW DFT, with no zero-point terms. Learned potentials proposed the structures, r²SCAN+rVV10 converged them, and any other method is a single point on those. RPBE has no dispersion term, so can put a state that dispersion binds, as it does a large adsorbed molecule, far too high. This sort missed our check against the temperatures at which chlorosilanes and TiCl₄ begin to etch fluoride powders, which tests only an order. Over 17 cases, the energy of an atom's whole removal from one flat face in r²SCAN+rVV10 put 28 of 38 like pairs (74%) in the measured order, where the mark was 75% and chance gives 50%. Those cases rest on seven slabs, and no other ligand or sort of surface was tested. With two or more ligands on the atom, one search alone can miss a far lower form. "], "members": [{"member": "1", "note": "[surface] + C₂H₆ → [Cu with 1 C₂H₅] + HCl. On the surface the Cu ion changes its valence. In the surface with 1 C₂H₅ on its Cu atom and 1 Cl fewer, the gap has all but closed in r²SCAN+rVV10, and the methods can differ much over that. By a learned potential, the surface with 1 C₂H₅ on its Cu atom and 1 Cl fewer is metastable by about 0.6 eV. RPBE and rev-vdW-DF2 are less sure here. Its own record lists a doubt.", "r²SCAN+rVV10": 1.46, "HSE06-D3(BJ)": 1.95, "rev-vdW-DF2": 0.89, "RPBE": 1.2}, {"member": "2", "note": "[Cu with 1 C₂H₅] + C₂H₆ → [Cu with 2 C₂H₅] + HCl. On the surface the Cu ion changes its valence. In the surface with 1 C₂H₅ on its Cu atom and 1 Cl fewer, the gap has all but closed in r²SCAN+rVV10, and the methods can differ much over that. In the surface with 2 C₂H₅ on its Cu atom and 2 Cl fewer, the gap has all but closed in r²SCAN+rVV10, and the methods can differ much over that. By a learned potential, the surface with 2 C₂H₅ on its Cu atom and 2 Cl fewer is metastable by about 2.0 eV. HSE06-D3(BJ), RPBE and rev-vdW-DF2 are less sure here. Its own record lists a doubt.", "r²SCAN+rVV10": 1.54, "HSE06-D3(BJ)": 1.7, "rev-vdW-DF2": 1.39, "RPBE": 1.55}], "agreement": {"margin": 0.03, "all methods but RPBE": {"on_each_member's_sign": {"agree": 2, "disagree": 0}, "on_each_pair's_order": {"agree": 0, "disagree": 1}}, "all methods": {"on_each_member's_sign": {"agree": 2, "disagree": 0}, "on_each_pair's_order": {"agree": 0, "disagree": 1}}, "HSE06-D3(BJ) against r²SCAN+rVV10": {"on_each_member's_sign": {"agree": 2, "disagree": 0}, "on_each_pair's_order": {"agree": 0, "disagree": 1}, "mean_difference": 0.325, "mean_absolute_difference_as_percent_of_the_mean_size": 21.7, "mean_absolute_difference_in_changes_between_members_as_percent_of_their_mean_size": 412.5}, "rev-vdW-DF2 against r²SCAN+rVV10": {"on_each_member's_sign": {"agree": 2, "disagree": 0}, "on_each_pair's_order": {"agree": 1, "disagree": 0}, "mean_difference": -0.36, "mean_absolute_difference_as_percent_of_the_mean_size": 24.0, "mean_absolute_difference_in_changes_between_members_as_percent_of_their_mean_size": 525.0}, "RPBE against r²SCAN+rVV10": {"on_each_member's_sign": {"agree": 2, "disagree": 0}, "on_each_pair's_order": {"agree": 1, "disagree": 0}, "mean_difference": -0.125, "mean_absolute_difference_as_percent_of_the_mean_size": 9.0, "mean_absolute_difference_in_changes_between_members_as_percent_of_their_mean_size": 337.5}}}, {"quantity": "the energy for the atom to leave with its ligands, in eV", "methods_and_checks": ["A model of a step in thermal atomic layer etching. Materials and reagents are varied systematically, so this pair needn't be a known or workable etch. Each value is the energy of its equation's right side less the left, so a large positive one is a very unfavourable step. What isn't in square brackets is a gas. Each gas is the one written molecule, though some would condense or form dimers, as those of Al and Ga do strongly. Plane-wave PAW DFT, with no zero-point terms. Learned potentials proposed the structures, r²SCAN+rVV10 converged them, and any other method is a single point on those. RPBE has no dispersion term, so can put a state that dispersion binds, as it does a large adsorbed molecule, far too high. This sort missed our check against the temperatures at which chlorosilanes and TiCl₄ begin to etch fluoride powders, which tests only an order. Over 17 cases, the energy of an atom's whole removal from one flat face in r²SCAN+rVV10 put 28 of 38 like pairs (74%) in the measured order, where the mark was 75% and chance gives 50%. Those cases rest on seven slabs, and no other ligand or sort of surface was tested. With two or more ligands on the atom, one search alone can miss a far lower form. "], "members": [{"member": "1", "note": "[Cu with 1 C₂H₅] → [vacancy] + CuCl(C₂H₅). On the surface the Cu ion changes its valence. In the surface with 1 C₂H₅ on its Cu atom and 1 Cl fewer, the gap has all but closed in r²SCAN+rVV10, and the methods can differ much over that. By a learned potential, the surface with 1 C₂H₅ on its Cu atom and 1 Cl fewer is metastable by about 0.6 eV. HSE06-D3(BJ), RPBE and rev-vdW-DF2 are less sure here. Its own record lists a doubt.", "r²SCAN+rVV10": 3.48, "HSE06-D3(BJ)": 3.1, "rev-vdW-DF2": 3.19, "RPBE": 1.38}, {"member": "2", "note": "[Cu with 2 C₂H₅] → [vacancy] + Cu(C₂H₅)₂. On the surface the Cu ion changes its valence. In the surface with 2 C₂H₅ on its Cu atom and 2 Cl fewer, the gap has all but closed in r²SCAN+rVV10, and the methods can differ much over that. By a learned potential, the surface with 2 C₂H₅ on its Cu atom and 2 Cl fewer is metastable by about 2.0 eV. HSE06-D3(BJ), RPBE and rev-vdW-DF2 are less sure here. Its own record lists a doubt.", "r²SCAN+rVV10": 3.63, "HSE06-D3(BJ)": 3.13, "rev-vdW-DF2": 3.33, "RPBE": 1.45}], "agreement": {"margin": 0.03, "all methods but RPBE": {"on_each_member's_sign": {"agree": 2, "disagree": 0}, "on_each_pair's_order": {"agree": 0, "disagree": 0, "too_close_to_tell": 1}}, "all methods": {"on_each_member's_sign": {"agree": 2, "disagree": 0}, "on_each_pair's_order": {"agree": 0, "disagree": 0, "too_close_to_tell": 1}}, "HSE06-D3(BJ) against r²SCAN+rVV10": {"on_each_member's_sign": {"agree": 2, "disagree": 0}, "on_each_pair's_order": {"agree": 0, "disagree": 0, "too_close_to_tell": 1}, "mean_difference": -0.44, "mean_absolute_difference_as_percent_of_the_mean_size": 12.4, "mean_absolute_difference_in_changes_between_members_as_percent_of_their_mean_size": 80.0}, "rev-vdW-DF2 against r²SCAN+rVV10": {"on_each_member's_sign": {"agree": 2, "disagree": 0}, "on_each_pair's_order": {"agree": 1, "disagree": 0}, "mean_difference": -0.295, "mean_absolute_difference_as_percent_of_the_mean_size": 8.3, "mean_absolute_difference_in_changes_between_members_as_percent_of_their_mean_size": 6.7}, "RPBE against r²SCAN+rVV10": {"on_each_member's_sign": {"agree": 2, "disagree": 0}, "on_each_pair's_order": {"agree": 1, "disagree": 0}, "mean_difference": -2.14, "mean_absolute_difference_as_percent_of_the_mean_size": 60.2, "mean_absolute_difference_in_changes_between_members_as_percent_of_their_mean_size": 53.3}}}, {"quantity": "the energy of the whole removal from this site, in eV", "methods_and_checks": ["A model of a step in thermal atomic layer etching. Materials and reagents are varied systematically, so this pair needn't be a known or workable etch. Each value is the energy of its equation's right side less the left, so a large positive one is a very unfavourable step. What isn't in square brackets is a gas. Each gas is the one written molecule, though some would condense or form dimers, as those of Al and Ga do strongly. Plane-wave PAW DFT, with no zero-point terms. Learned potentials proposed the structures, r²SCAN+rVV10 converged them, and any other method is a single point on those. RPBE has no dispersion term, so can put a state that dispersion binds, as it does a large adsorbed molecule, far too high. This sort missed our check against the temperatures at which chlorosilanes and TiCl₄ begin to etch fluoride powders, which tests only an order. Over 17 cases, the energy of an atom's whole removal from one flat face in r²SCAN+rVV10 put 28 of 38 like pairs (74%) in the measured order, where the mark was 75% and chance gives 50%. Those cases rest on seven slabs, and no other ligand or sort of surface was tested. With two or more ligands on the atom, one search alone can miss a far lower form. "], "members": [{"member": "1", "note": "[surface] + C₂H₆ → [vacancy] + CuCl(C₂H₅) + HCl. HSE06-D3(BJ), RPBE and rev-vdW-DF2 are less sure here. Its own record lists a doubt.", "r²SCAN+rVV10": 4.94, "HSE06-D3(BJ)": 5.06, "rev-vdW-DF2": 4.07, "RPBE": 2.58}, {"member": "2", "note": "[surface] + 2 C₂H₆ → [vacancy] + Cu(C₂H₅)₂ + 2 HCl. HSE06-D3(BJ), RPBE and rev-vdW-DF2 are less sure here. Its own record lists a doubt.", "r²SCAN+rVV10": 6.63, "HSE06-D3(BJ)": 6.78, "rev-vdW-DF2": 5.61, "RPBE": 4.21}], "agreement": {"margin": 0.03, "all methods but RPBE": {"on_each_member's_sign": {"agree": 2, "disagree": 0}, "on_each_pair's_order": {"agree": 1, "disagree": 0}}, "all methods": {"on_each_member's_sign": {"agree": 2, "disagree": 0}, "on_each_pair's_order": {"agree": 1, "disagree": 0}}, "HSE06-D3(BJ) against r²SCAN+rVV10": {"on_each_member's_sign": {"agree": 2, "disagree": 0}, "on_each_pair's_order": {"agree": 1, "disagree": 0}, "mean_difference": 0.135, "mean_absolute_difference_as_percent_of_the_mean_size": 2.3, "mean_absolute_difference_in_changes_between_members_as_percent_of_their_mean_size": 1.8}, "rev-vdW-DF2 against r²SCAN+rVV10": {"on_each_member's_sign": {"agree": 2, "disagree": 0}, "on_each_pair's_order": {"agree": 1, "disagree": 0}, "mean_difference": -0.945, "mean_absolute_difference_as_percent_of_the_mean_size": 16.3, "mean_absolute_difference_in_changes_between_members_as_percent_of_their_mean_size": 8.9}, "RPBE against r²SCAN+rVV10": {"on_each_member's_sign": {"agree": 2, "disagree": 0}, "on_each_pair's_order": {"agree": 1, "disagree": 0}, "mean_difference": -2.39, "mean_absolute_difference_as_percent_of_the_mean_size": 41.3, "mean_absolute_difference_in_changes_between_members_as_percent_of_their_mean_size": 3.6}}}, {"quantity": "the energy of the whole removal from the bulk crystal, in eV", "methods_and_checks": ["A model of a step in thermal atomic layer etching. Materials and reagents are varied systematically, so this pair needn't be a known or workable etch. Each value is the energy of its equation's right side less the left, so a large positive one is a very unfavourable step. What isn't in square brackets is a gas. Each gas is the one written molecule, though some would condense or form dimers, as those of Al and Ga do strongly. Plane-wave PAW DFT, with no zero-point terms. Learned potentials proposed the structures, r²SCAN+rVV10 converged them, and any other method is a single point on those. RPBE has no dispersion term, so can put a state that dispersion binds, as it does a large adsorbed molecule, far too high. This sort missed our check against the temperatures at which chlorosilanes and TiCl₄ begin to etch fluoride powders, which tests only an order. Over 17 cases, the energy of an atom's whole removal from one flat face in r²SCAN+rVV10 put 28 of 38 like pairs (74%) in the measured order, where the mark was 75% and chance gives 50%. Those cases rest on seven slabs, and no other ligand or sort of surface was tested. With two or more ligands on the atom, one search alone can miss a far lower form. "], "members": [{"member": "1", "note": "[Cu's share of the crystal] + C₂H₆ → CuCl(C₂H₅) + HCl. Its own record lists a doubt.", "r²SCAN+rVV10": 3.39, "HSE06-D3(BJ)": 3.46, "rev-vdW-DF2": 2.85, "RPBE": 1.86}, {"member": "2", "note": "[Cu's share of the crystal] + 2 C₂H₆ → Cu(C₂H₅)₂ + 2 HCl. Its own record lists a doubt.", "r²SCAN+rVV10": 5.07, "HSE06-D3(BJ)": 5.18, "rev-vdW-DF2": 4.38, "RPBE": 3.48}], "agreement": {"margin": 0.03, "all methods but RPBE": {"on_each_member's_sign": {"agree": 2, "disagree": 0}, "on_each_pair's_order": {"agree": 1, "disagree": 0}}, "all methods": {"on_each_member's_sign": {"agree": 2, "disagree": 0}, "on_each_pair's_order": {"agree": 1, "disagree": 0}}, "HSE06-D3(BJ) against r²SCAN+rVV10": {"on_each_member's_sign": {"agree": 2, "disagree": 0}, "on_each_pair's_order": {"agree": 1, "disagree": 0}, "mean_difference": 0.09, "mean_absolute_difference_as_percent_of_the_mean_size": 2.1, "mean_absolute_difference_in_changes_between_members_as_percent_of_their_mean_size": 2.4}, "rev-vdW-DF2 against r²SCAN+rVV10": {"on_each_member's_sign": {"agree": 2, "disagree": 0}, "on_each_pair's_order": {"agree": 1, "disagree": 0}, "mean_difference": -0.615, "mean_absolute_difference_as_percent_of_the_mean_size": 14.5, "mean_absolute_difference_in_changes_between_members_as_percent_of_their_mean_size": 8.9}, "RPBE against r²SCAN+rVV10": {"on_each_member's_sign": {"agree": 2, "disagree": 0}, "on_each_pair's_order": {"agree": 1, "disagree": 0}, "mean_difference": -1.56, "mean_absolute_difference_as_percent_of_the_mean_size": 36.9, "mean_absolute_difference_in_changes_between_members_as_percent_of_their_mean_size": 3.6}}}]}